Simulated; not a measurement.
{"formula": "NbPd7", "space_group": "I4/mmm", "property": "plasma frequency and Fermi velocity", "method": {"name": "r²SCAN", "program": "The DFT code and BoltzTraP2 26.3.1", "known_error": "In our tests on 28 metals, its plasma frequencies missed the measured ones by 13% in the median and were mostly too high, most of all in the magnets Fe and FeSn, at 1.7 and 2.6 times the measured."}, "notes": ["BoltzTraP2 interpolated the bands from 387 irreducible k-points. The sums over the Fermi surface are at 300 K, without spin–orbit coupling. The plasma frequency is Drude's, unscreened. All electrons are taken to have one mean free path λ, which isn't calculated. Correlations that make electrons heavier are left out."], "values": {"plasma_frequency_eV": 3.7, "rms_fermi_velocity_1e5_m_per_s": 4.38, "resistivity_times_mean_free_path_1e-16_ohm_m2": 17.1, "lowest_plasma_frequency_eV": 3.64, "highest_plasma_frequency_eV": 3.72, "resistivity_times_mean_free_path_along_best_axis_1e-16_ohm_m2": 16.9, "resistivity_times_mean_free_path_along_worst_axis_1e-16_ohm_m2": 17.6}, "structure": {"cell": {"a": 3.952, "c": 15.49}, "sites": [["Nb", "2a", 0, 0, 0], ["Pd", "2b", 0, 0, 0.5], ["Pd", "4e", 0, 0, 0.2516], ["Pd", "8g", 0, 0.5, 0.1213]], "relaxed_in": "r²SCAN", "starting_structure": "a calculated one from the Alexandria database"}, "ground_state": {"method": "r²SCAN", "program": "dft", "energy_above_hull_meV_per_atom": 22, "magnetic_order": "none"}, "notes_on_the_results": {"notes": ["The plasma frequency is 3.72 eV in the ab plane and 3.64 along c, with a root mean square of 3.70. On their own k-mesh, these sums have 0.41 states per eV and atom at the Fermi level.", "The resistivity times λ is 16.9 × 10⁻¹⁶ Ω m² in the ab plane and 17.6 along c, with a harmonic mean of 17.1."]}, "run_times": {"this_property": ["r²SCAN single point with band energies, 2 runs (8 atoms, 400 k-points): 14 s (bands at 65 k-points) and 26 s (bands at 161 k-points) on 4 vCPUs (AMD EPYC).", "r²SCAN single point with band energies, 3 runs (8 atoms, 400 k-points): from 11 s (bands at 387 k-points) to 15 s (bands at 320 k-points) on 16 vCPUs (AMD EPYC), summing to 41 s.", "BoltzTraP2, band interpolation and Boltzmann transport, 3 runs (8 atoms, 8 bands): from 4 s (65 irreducible k-points) to 8 s (387 irreducible k-points) on 4 vCPUs (AMD EPYC), summing to 17 s.", "Together these used 15 vCPU-minutes."]}}